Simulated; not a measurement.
{"material": "amorphous La₀.₅Ta₀.₅O₁.₂₂N₀.₅₂ on GaN", "family": "amorphous insulators on GaN and silicon carbide", "design": {"channel": "GaN", "host": "Ta", "guest": "La", "share": 0.5, "nitrogen": 0.3}, "what": "band alignment of amorphous La₀.₅Ta₀.₅O₁.₂₂N₀.₅₂ on GaN(0001)", "method": "The line-up is the mean of 10 stacks in r²SCAN, and the insulator's edges are the median of 6 vibrating cells in dielectric-dependent PBE0. All were quenched with the learned potential PET-MAD. The channel's edges are HSE06's, with spin–orbit coupling. The code is our DFT code, but for the channel's lattice and spin–orbit shift and the permittivity, which are VASP's. The interfaces are abrupt, with no interlayer. A stack has a gap if r²SCAN gives it over 0.3 eV at its one k-point. The others are averaged in, and the barriers are unsound if they are the majority. The optical permittivity is from r²SCAN in VASP.", "check_against_measurements": {"summary": "Barriers for holes were compared with 18 photoemission values from three groups, mostly of simple oxides on GaN. A change of insulator within one group's values was 0.63 eV off, against 1.03 eV for predicting no change, but among the metal oxides alone it was hardly better than predicting no change. Barriers for electrons failed the same check (1.6 eV off, no better than no change), and oxynitrides, the interface's own dipole and the other properties are unchecked.", "properties": {"barrier for holes": {"bar": "missed, with an error in a change of 0.63 eV, where 0.5 was allowed and predicting no change gives 1.03", "least_change_taken_as_resolved": "0.65 eV"}}, "failed": {"barrier for electrons": "an error in a change of 1.63 eV, against a bar of 0.50 and 1.60 for predicting no change"}}, "known_limit": "Against 12 measured cases on GaN and SiC, ten of this method's conduction edges were within about 0.8 eV, as often high as low. MgO's was about 3 eV too low, and that of an oxide of Al and Ti 1.5 eV too high. So a change in the barrier for electrons between insulators was no better than predicting none.", "caveats": ["By our own rule, a cell is partly crystallised if its cations' strongest Bragg peak is over half a perfect crystal's. Glassy ones have 0.15 to 0.4 of it, and some lie between.", "The hybrid's gaps of these glasses can miss those of real films by about 2 eV either way. Silica's is 9.9 eV against a measured 8.9 (Afanas'ev and Stesmans, 2000), and MgO's barriers on GaN are 2.3 eV for holes and 0.1 for electrons, against a measured 1.2 and 2.8 (Supardan and colleagues, 2019)."], "against_photoemission": "This very pair wasn't compared. In the check's La₂O₃ on GaN, the barrier for holes is 0.97 eV below one group's measured value. In the check's Ta₂O₅ on GaN, the insulator's conduction edge over the channel's valence edge is 0.78 eV above one group's measured value, and the barrier for holes is 0.44 eV above one group's measured value. Nitrogen moves the valence edge, and this design may miss by another amount.", "percent_of_stacks_with_a_gap": 100.0, "channel_gap_ev": 3.154, "values": {"electron_barrier_ev": 1.099, "hole_barrier_ev": -0.004, "insulator_gap_ev": 4.249, "density_g_cm3": 7.178, "optical_permittivity": 4.881}, "standard_errors_of_sampling": {"electron_barrier_ev": 0.195, "hole_barrier_ev": 0.176, "insulator_gap_ev": 0.105, "density_g_cm3": 0.072, "optical_permittivity": 0.08}, "partly_crystallised_but_counted_with_the_rest": {"stacks": "0 of 10", "cells_of_the_glass": "0 of 6"}, "definitions": "The barrier for holes is the channel's valence edge less the insulator's, and that for electrons is the insulator's conduction edge less the channel's. By our own rule, the glass's valence edge passes over one filled level for every 20 anions, which in oxides usually puts it 0.2 to 0.7 eV under the highest, and with nitrogen can put it further. Its conduction edge passes over up to as many empty levels that are spread over fewer than ten atoms.", "run_times": ["r²SCAN and HSE06 on the channel's crystal in our DFT code (4 atoms): 11 s on 16 vCPUs (Intel Xeon).", "melt, quench and vibrations of the glass with PET-MAD, 6 runs (93 atoms): 2,244 to 2,349 s each on 4 vCPUs (AMD EPYC).", "r²SCAN relaxation of the glass in our DFT code, 6 runs (93 atoms): 164 to 508 s each on 16 vCPUs (AMD EPYC, Intel Xeon).", "levels of the glass in our DFT code, once with HSE06 and twice with dielectric-dependent PBE0, 6 runs (93 atoms): 208 to 1,402 s each on 16 vCPUs (AMD EPYC, Intel Xeon).", "melt and quench of the insulator on the channel with PET-MAD, 10 runs (280 atoms): 1,127 to 1,968 s each on 16 vCPUs (AMD EPYC).", "r²SCAN relaxation of the stack in our DFT code, 10 runs (370 atoms): 509 to 1,517 s each on 16 vCPUs (AMD EPYC, Intel Xeon)."]}